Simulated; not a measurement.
{"formula": "CaY2Cu2AgIn3", "space_group": "Amm2", "property": "plasma frequency and Fermi velocity", "method": {"name": "r²SCAN", "program": "The DFT code and BoltzTraP2 26.3.1", "known_error": "In our tests on 28 metals, its plasma frequencies missed the measured ones by 13% in the median and were mostly too high, most of all in the magnets Fe and FeSn, at 1.7 and 2.6 times the measured."}, "notes": ["BoltzTraP2 interpolated the bands from 472 irreducible k-points. The sums over the Fermi surface are at 300 K, without spin–orbit coupling. The plasma frequency is Drude's, unscreened. All electrons are taken to have one mean free path λ, which isn't calculated. Correlations that make electrons heavier are left out."], "structure": {"cell": {"a": 3.9, "b": 13.301, "c": 7.647}, "sites": [["Ca", "2a", 0, 0, 0], ["Y", "4d", 0, 0.2041, 0.3879], ["Cu", "4e", 0.5, 0.17, 0.0953], ["Ag", "2a", 0, 0, 0.5932], ["In", "2b", 0.5, 0, 0.3236], ["In", "4e", 0.5, 0.135, 0.7281]], "relaxed_in": "r²SCAN", "starting_structure": "a calculated one from the Open Quantum Materials Database"}, "values": {"plasma_frequency_eV": 3.84, "rms_fermi_velocity_1e5_m_per_s": 4.79, "resistivity_times_mean_free_path_1e-16_ohm_m2": 17.5, "lowest_plasma_frequency_eV": 2.96, "highest_plasma_frequency_eV": 5.12, "resistivity_times_mean_free_path_along_best_axis_1e-16_ohm_m2": 10.3, "resistivity_times_mean_free_path_along_worst_axis_1e-16_ohm_m2": 27.3}, "ground_state": {"method": "r²SCAN", "program": "dft", "energy_above_hull_meV_per_atom": 50, "magnetic_order": "none"}, "notes_on_the_results": {"notes": ["The plasma frequency is 5.12 eV along a, 3.02 along b and 2.96 along c, with a root mean square of 3.84. On their own k-mesh, these sums have 0.54 states per eV and atom at the Fermi level.", "The resistivity times λ is 10.3 × 10⁻¹⁶ Ω m² along a, 26.8 along b and 27.3 along c, with a harmonic mean of 17.5."]}, "run_times": {"this_property": ["r²SCAN single point with band energies (9 atoms, 210 k-points, bands at 73 k-points): 38 s on 4 vCPUs (AMD EPYC).", "r²SCAN single point with band energies, 4 runs (9 atoms, 210 k-points): from 20 s (bands at 190 k-points) to 33 s (bands at 320 k-points) on 16 vCPUs (AMD EPYC), summing to 1.8 min.", "BoltzTraP2, band interpolation and Boltzmann transport, 3 runs (9 atoms, 6 bands): from 8 s (73 irreducible k-points) to 10 s (472 irreducible k-points) on 4 vCPUs (AMD EPYC), summing to 26 s.", "Together these used 33 vCPU-minutes."]}}